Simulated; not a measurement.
{"formula": "GdMg2", "space_group": "Fd-3m", "property": "plasma frequency and Fermi velocity", "method": {"name": "r²SCAN", "program": "The DFT code and BoltzTraP2 26.3.1", "known_error": "In our tests on 28 metals, its plasma frequencies missed the measured ones by 13% in the median and were mostly too high, most of all in the magnets Fe and FeSn, at 1.7 and 2.6 times the measured."}, "notes": ["BoltzTraP2 interpolated the bands from 512 irreducible k-points. The sums over the Fermi surface are at 300 K, without spin–orbit coupling, averaged over magnetic domains. The plasma frequency is Drude's, unscreened. All electrons are taken to have one mean free path λ, which isn't calculated. Correlations that make electrons heavier are left out.", "These are the figures of the magnetic order that is given, and can change much with that order.", "The remaining notes are on the crystal's structure and ground state.", "r²SCAN can choose the wrong magnetic order in a metal."], "caution": "The crystal's structure or ground state is in some doubt; see the notes after the results.", "structure": {"origin_choice": 2, "cell": {"a": 8.599}, "sites": [["Gd", "8a", 0.125, 0.125, 0.125], ["Mg", "16d", 0.5, 0.5, 0.5]], "relaxed_in": "r²SCAN", "starting_structure": "a measured one from the Crystallography Open Database"}, "values": {"plasma_frequency_eV": 2.52, "rms_fermi_velocity_1e5_m_per_s": 3.02, "resistivity_times_mean_free_path_1e-16_ohm_m2": 24.9}, "ground_state": {"method": "r²SCAN", "program": "dft", "energy_above_hull_meV_per_atom": 0, "magnetic_order": "antiferromagnetic"}, "notes_on_the_results": {"notes": ["On their own k-mesh, these sums have 0.70 states per eV and atom at the Fermi level.", "The remaining notes are on the crystal's structure and ground state.", "In its magnetic order, a distortion shifts atoms by up to 0.01 Å, which is averaged out in the structure that is given."]}, "run_times": {"this_property": ["r²SCAN single point with band energies, 7 runs (12 atoms, 256 k-points, spin-polarised): from 17 s (bands at 35 k-points) to 51 s (bands at 512 k-points) on 16 vCPUs (AMD EPYC), summing to 4.2 min.", "BoltzTraP2, band interpolation and Boltzmann transport, 4 runs (12 atoms, 16 bands): from 4 s (35 irreducible k-points) to 6 s (512 irreducible k-points) on 4 vCPUs (Intel Xeon), summing to 18 s.", "Together these used 69 vCPU-minutes."]}}